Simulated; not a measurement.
{"formula": "C11H15Cl2NO2", "space_group": "P2_1", "property": "electric field gradients and quadrupole couplings", "method": {"name": "r²SCAN+rVV10", "program": "dft", "known_error": "In our tests on 74 crystals, 83 quadrupole couplings of various elements lay typically 10% from the measured ones, and within 25% four times in five, though small ones can be far off."}, "notes": ["The gradients are for atoms at rest. Vzz is the tensor's principal value of largest size. A coupling is the size of eQVzz/h, for the isotope's tabulated quadrupole moment Q (Stone, IAEA, INDC(NDS)-0833, 2021). A site's number counts its element's sites in the structure's order.", "Our tests had no ²H, and no ¹⁴N in a molecule. Where water or a CH₃, NH₃ or NH₄ group turns, a measured coupling is an average, and can be far smaller.", "The remaining notes are on the crystal's structure and ground state.", "In a crystal of molecules, the gap in r²SCAN+rVV10 was typically 35 to 45% narrower than by G₀W₀ in our tests."], "caution": "Some of these results are doubtful; see the notes after them.", "values": {"sites": {"C1": {"Vzz_1e21_V_per_m2": 3.64, "asymmetry": 0.25}, "C2": {"Vzz_1e21_V_per_m2": -0.99, "asymmetry": 0.26}, "C3": {"Vzz_1e21_V_per_m2": 2.71, "asymmetry": 0.13}, "C4": {"Vzz_1e21_V_per_m2": 0.93, "asymmetry": 0.25}, "C5": {"Vzz_1e21_V_per_m2": -0.9, "asymmetry": 0.69}, "C6": {"Vzz_1e21_V_per_m2": 2.69, "asymmetry": 0.34}, "C7": {"Vzz_1e21_V_per_m2": 2.49, "asymmetry": 0.23}, "C8": {"Vzz_1e21_V_per_m2": -3.57, "asymmetry": 0.77}, "C9": {"Vzz_1e21_V_per_m2": 2.85, "asymmetry": 0.12}, "C10": {"Vzz_1e21_V_per_m2": 2.72, "asymmetry": 0.24}, "C11": {"Vzz_1e21_V_per_m2": 4.02, "asymmetry": 0.84}, "H1": {"Vzz_1e21_V_per_m2": 2.86, "asymmetry": 0.07, "isotope": "2H", "quadrupole_coupling_size_MHz": 0.197, "highest_NQR_line_MHz": 0.152}, "H2": {"Vzz_1e21_V_per_m2": 3.13, "asymmetry": 0.07, "isotope": "2H", "quadrupole_coupling_size_MHz": 0.216, "highest_NQR_line_MHz": 0.166}, "H3": {"Vzz_1e21_V_per_m2": 2.6, "asymmetry": 0.08, "isotope": "2H", "quadrupole_coupling_size_MHz": 0.18, "highest_NQR_line_MHz": 0.139}, "H4": {"Vzz_1e21_V_per_m2": 2.79, "asymmetry": 0.04, "isotope": "2H", "quadrupole_coupling_size_MHz": 0.193, "highest_NQR_line_MHz": 0.146}, "H5": {"Vzz_1e21_V_per_m2": 2.63, "asymmetry": 0.05, "isotope": "2H", "quadrupole_coupling_size_MHz": 0.182, "highest_NQR_line_MHz": 0.139}, "H6": {"Vzz_1e21_V_per_m2": 2.5, "asymmetry": 0.04, "isotope": "2H", "quadrupole_coupling_size_MHz": 0.173, "highest_NQR_line_MHz": 0.132}, "H7": {"Vzz_1e21_V_per_m2": 2.92, "asymmetry": 0.07, "isotope": "2H", "quadrupole_coupling_size_MHz": 0.202, "highest_NQR_line_MHz": 0.155}, "H8": {"Vzz_1e21_V_per_m2": 2.72, "asymmetry": 0.05, "isotope": "2H", "quadrupole_coupling_size_MHz": 0.188, "highest_NQR_line_MHz": 0.143}, "H9": {"Vzz_1e21_V_per_m2": 2.89, "asymmetry": 0.04, "isotope": "2H", "quadrupole_coupling_size_MHz": 0.2, "highest_NQR_line_MHz": 0.152}, "H10": {"Vzz_1e21_V_per_m2": 2.59, "asymmetry": 0.02, "isotope": "2H", "quadrupole_coupling_size_MHz": 0.179, "highest_NQR_line_MHz": 0.135}, "H11": {"Vzz_1e21_V_per_m2": 2.75, "asymmetry": 0.01, "isotope": "2H", "quadrupole_coupling_size_MHz": 0.19, "highest_NQR_line_MHz": 0.143}, "H12": {"Vzz_1e21_V_per_m2": 2.77, "asymmetry": 0.04, "isotope": "2H", "quadrupole_coupling_size_MHz": 0.191, "highest_NQR_line_MHz": 0.145}, "H13": {"Vzz_1e21_V_per_m2": 2.85, "asymmetry": 0.06, "isotope": "2H", "quadrupole_coupling_size_MHz": 0.197, "highest_NQR_line_MHz": 0.151}, "H14": {"Vzz_1e21_V_per_m2": 2.9, "asymmetry": 0.06, "isotope": "2H", "quadrupole_coupling_size_MHz": 0.201, "highest_NQR_line_MHz": 0.153}, "H15": {"Vzz_1e21_V_per_m2": 2.83, "asymmetry": 0.12, "isotope": "2H", "quadrupole_coupling_size_MHz": 0.196, "highest_NQR_line_MHz": 0.152}, "O1": {"Vzz_1e21_V_per_m2": 12.8, "asymmetry": 0.28, "isotope": "17O", "quadrupole_coupling_size_MHz": 7.94, "highest_NQR_line_MHz": 2.34}, "O2": {"Vzz_1e21_V_per_m2": -14.2, "asymmetry": 0.15, "isotope": "17O", "quadrupole_coupling_size_MHz": 8.77, "highest_NQR_line_MHz": 2.62}, "N": {"Vzz_1e21_V_per_m2": 2.07, "asymmetry": 0.44, "isotope": "14N", "quadrupole_coupling_size_MHz": 1.02, "highest_NQR_line_MHz": 0.878}, "Cl1": {"Vzz_1e21_V_per_m2": -3.35, "asymmetry": 0.82, "Vzz_axis": "at 89° to the line to its nearest atom, an H", "isotope": "35Cl", "quadrupole_coupling_size_MHz": 6.62, "highest_NQR_line_MHz": 3.67}, "Cl2": {"Vzz_1e21_V_per_m2": 34.8, "asymmetry": 0.11, "Vzz_axis": "towards a neighbouring C", "isotope": "35Cl", "quadrupole_coupling_size_MHz": 68.7, "highest_NQR_line_MHz": 34.4}}}, "structure": {"cell": {"a": 7.163, "b": 6.004, "c": 14.088, "beta": 88.39}, "sites": [["C", "2a", 0.0995, 0, 0.2049], ["C", "2a", 0.1154, 0.4812, 0.7873], ["C", "2a", 0.1347, 0.393, 0.6113], ["C", "2a", 0.182, 0.1972, 0.2564], ["C", "2a", 0.1753, 0.2501, 0.8207], ["C", "2a", 0.1823, 0.5307, 0.6868], ["C", "2a", 0.1831, 0.4477, 0.518], ["C", "2a", 0.2815, 0.6434, 0.5002], ["C", "2a", 0.2838, 0.7235, 0.6665], ["C", "2a", 0.333, 0.7819, 0.5737], ["C", "2a", 0.3729, 0.238, 0.8527], ["H", "2a", 0.0559, 0.2411, 0.6243], ["H", "2a", 0.0874, 0.9167, 0.0587], ["H", "2a", 0.0855, 0.1861, 0.8785], ["H", "2a", 0.1139, 0.3525, 0.2366], ["H", "2a", 0.1609, 0.8458, 0.2309], ["H", "2a", 0.157, 0.1788, 0.0784], ["H", "2a", 0.1438, 0.3401, 0.4602], ["H", "2a", 0.1607, 0.1285, 0.7633], ["H", "2a", 0.1658, 0.1732, 0.3327], ["H", "2a", 0.1752, 0.6062, 0.8342], ["H", "2a", 0.2999, 0.9624, 0.0993], ["H", "2a", 0.331, 0.2109, 0.2392], ["H", "2a", 0.3266, 0.8291, 0.7245], ["H", "2a", 0.4099, 0.9332, 0.5586], ["H", "2a", 0.4602, 0.544, 0.0824], ["O", "2a", 0.4068, 0.0488, 0.8977], ["O", "2a", 0.4895, 0.3827, 0.8378], ["N", "2a", 0.1628, 0.0154, 0.1028], ["Cl", "2a", 0.1963, 0.51, 0.0351], ["Cl", "2a", 0.3459, 0.7173, 0.3841]], "relaxed_in": "r²SCAN+rVV10", "starting_structure": "a measured one from the Crystallography Open Database"}, "ground_state": {"method": "r²SCAN+rVV10", "program": "dft", "energy_above_hull_meV_per_atom": 144, "magnetic_order": "none"}, "notes_on_the_results": {"notes": ["By Löwdin's projections, Cl1's p orbital along the axis of Vzz holds 1.95 electrons, and the two across it 1.87 each on average; Cl2's p orbital along the axis of Vzz holds 1.28 electrons, and the two across it 1.94 each on average. These counts move charge from anions to cations, so they compare only between sites with like neighbours, and to about 0.03 electron. In our tests such counts followed large changes of a gradient, but not always those of about 10%.", "Where the asymmetry is near 1, Vzz's sign and axis say little.", "The remaining notes are on the crystal's structure and ground state.", "Its volume ends 6% smaller than in the measured structure from which it began. The calculation leaves out thermal and zero-point expansion."]}, "run_times": {"this_property": ["r²SCAN+rVV10 single point with electric field gradients (62 atoms, 64 k-points): 29 s on 16 vCPUs (AMD EPYC).", "r²SCAN+rVV10 single point (62 atoms, 64 k-points): 41 s on 16 vCPUs (AMD EPYC).", "Together these used 19 vCPU-minutes."]}}